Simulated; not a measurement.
{"formula": "KBr", "space_group": "Fm-3m", "property": "the elastic constants, and the bulk, shear and Young's moduli, in HSE06+D3", "method": {"name": "small strains in HSE06, starting from the crystal as relaxed in HSE06+D3", "program": "dft", "run_in": "HSE06+D3", "as_run": ["The DFT code strained the relaxed crystal in HSE06+D3. Its stresses are corrected for a coarse k-mesh by runs of r²SCAN+rVV10."], "in_general": "The crystal is relaxed in HSE06, with D3 dispersion if its ground state is in HSE06+D3 or has layers, chains or molecules, and strained slightly along each independent direction, in its magnetic order. Each cell's atoms are relaxed on a coarse k-mesh, and r²SCAN's change of stress on a fine one corrects for that, except in magnetic, correlated or nearly gapless insulators. The moduli are Hill's means at 0 K. The DFT code relaxes the crystal and each strained cell's atoms, and gives the stresses. Our own scripts combine them and fit the constants."}, "notes": ["The DFT code strained the relaxed crystal in HSE06+D3. Its stresses are corrected for a coarse k-mesh by runs of r²SCAN+rVV10."], "caution": "Some of these results are doubtful; see the notes after them.", "structure": {"cell": {"a": 6.484}, "sites": [["K", "4a", 0, 0, 0], ["Br", "4b", 0.5, 0.5, 0.5]], "relaxed_in": "HSE06+D3", "starting_structure": "a measured one from the Crystallography Open Database"}, "values": {"bulk_modulus_in_HSE06+D3_in_GPa": 18, "shear_modulus_in_HSE06+D3_in_GPa": 9, "Young's_modulus_in_HSE06+D3_in_GPa": 24}, "notes_on_the_results": {"notes": ["Elastic constants in GPa (atoms relaxed under strains of about 1%): C₁₁ = 46.6, C₁₂ = 3.8, C₄₄ = 4.8.", "A polycrystal, by Hill's mean: bulk modulus 18.1 GPa, shear modulus 9.2 GPa, Young's modulus 23.6 GPa, Poisson's ratio 0.28. The crystal is so anisotropic that the mean is only a rough guide, since Reuss's and Voigt's bounds put the shear modulus between 7.0 and 11.4 GPa.", "Held at the hybrid's lattice and not its own, and with its atoms relaxed, r²SCAN+rVV10 gives a bulk modulus of 20.0 GPa and a shear modulus of 9.6 GPa."]}, "run_times": {"this_calculation": ["r²SCAN+rVV10 relaxation in a fixed cell for the elastic constants, 3 runs (2 atoms, 7×7×7 k-mesh, 1 step): 3 to 5 s each on 4 vCPUs (Intel Xeon), summing to 13 s.", "HSE06+D3 relaxation in a fixed cell for the elastic constants, 2 runs (2 atoms, 4×4×4 k-mesh, 1 step): 3 to 11 s each on 16 vCPUs (Intel Xeon).", "r²SCAN+rVV10 single point for the elastic constants, 4 runs (2 atoms): from 2 s to 10 s (both of those: 7×7×7 k-mesh) on 4 vCPUs (Intel Xeon), summing to 18 s.", "Together these used 5.8 vCPU-minutes."]}}